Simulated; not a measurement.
{"formula": "Ca3Ag8", "space_group": "C2/m", "property": "relaxed structure and formation energy", "method": {"name": "r²SCAN", "program": "dft", "known_error": "On alloys and other crystals with few anions or none in our tests, it missed measured formation enthalpies by 0.05 eV per atom and volumes by 1.5% on average. Its competing phases and elements may have used any of our builds. Put on one zero, their energies agreed within 0.13 meV per atom in nine of ten, but about one magnetic run in fifty ended in another state."}, "notes": ["The hull is built from a list of measured and predicted phases of these elements, in the same method. Most of those were relaxed by a learned potential and then loosely by DFT, which in a few left the potential's cell as it was.", "In our tests the cohesive energies of 22 transition metals missed by 0.4 eV per atom on average, and a compound carries its elements' errors in proportion.", "The states at the Fermi level are averaged over about 0.1 eV.", "A label such as Ca1 counts that element's sites, in the structure's order.", "The formation energy is relative to fcc Ca and fcc Ag."], "structure": {"cell": {"a": 8.186, "b": 4.699, "c": 12.958, "beta": 102.32}, "sites": [["Ca", "2a", 0, 0, 0], ["Ca", "4i", 0.4504, 0, 0.3559], ["Ag", "4i", 0.0778, 0, 0.2369], ["Ag", "4i", 0.1594, 0, 0.4794], ["Ag", "4i", 0.2797, 0, 0.8361], ["Ag", "4i", 0.3725, 0, 0.1187]], "relaxed_in": "r²SCAN", "before_relaxation": {"source": "a calculated one from the Alexandria database", "space_group": "C2/m", "cell": {"a": 8.187, "b": 4.862, "c": 12.717, "beta": 101.03}, "sites": [["Ca", "2a", 0, 0, 0], ["Ca", "4i", 0.4583, 0, 0.3553], ["Ag", "4i", 0.0839, 0, 0.2395], ["Ag", "4i", 0.1634, 0, 0.4835], ["Ag", "4i", 0.2761, 0, 0.8358], ["Ag", "4i", 0.3712, 0, 0.1126]]}}, "values": {"formation_energy_eV_per_atom": -0.194, "energy_above_hull_meV_per_atom": 52, "cohesive_energy_eV_per_atom": 2.85, "band_gap_eV": 0.0, "states_at_fermi_level_per_eV_per_atom": 0.35, "unenhanced_sommerfeld_coefficient_mJ_per_K2_per_mol_of_atoms": 0.82, "density_g_per_cm3": 6.7, "volume_Å3_per_atom": 22.14, "magnetic_order": "none", "dimensions_of_bonding": 3, "is_polar": false, "nearest_neighbours_Å": {"Ag–Ag": 2.77, "Ca–Ag": 3.0}, "neighbours": {"Ca1": "14 Ag at 3.00 to 3.44 Å", "Ca2": "13 Ag at 3.00 to 3.66 Å and 1 Ca at 3.65 Å", "Ag1": "7 Ag at 2.87 to 3.12 Å and 4 Ca (1 at 3.00 and 3 at 3.11 Å)", "Ag2": "4 Ag (3 at 2.77 and 1 at 3.07 Å) and 6 Ca (3 at 3.14, 2 at 3.42 and 1 at 3.44 Å)", "Ag3": "7 Ag (6 at 2.78 to 2.88 and 1 at 3.58 Å) and 6 Ca at 3.41 to 3.66 Å", "Ag4": "7 Ag (6 at 2.78 to 3.12 and 1 at 3.58 Å) and 4 Ca (1 at 3.00 and 3 at 3.11 Å)"}, "lowest_mixture_of_other_formulas": [{"formula": "Ca2Ag7", "space_group": "Cmcm", "share_of_atoms": 0.545, "formation_energy_eV_per_atom": -0.218, "structure_is_from": "the Materials Project"}, {"formula": "CaAg2", "space_group": "Imma", "share_of_atoms": 0.455, "formation_energy_eV_per_atom": -0.28, "structure_is_from": "the Materials Project"}], "energy_above_that_mixture_meV_per_atom": 52}, "notes_on_the_results": {"notes": ["DFT reaches this structure both by itself and after a learned potential has taken the relaxation's first steps. No distortion of lower symmetry was looked for, except any that an order of spins or orbitals brings, so the crystal may be unstable against one.", "The crystal's structure is within 0.1 Å of space group R-3m.", "Another structure of this formula, one from the Materials Project in space group Im-3m, lies 14 meV per atom below the crystal. That structure has a formation energy of −0.208 eV per atom and 22.1 Å³ per atom, and is listed with 22 atoms in its primitive cell. On its own mesh of k-points, that structure's gap is zero in r²SCAN. The Materials Project or the COD lists a sample in that space group.", "No lower state came from starting with parallel spins."]}, "run_times": {"relaxation_and_ground_state": ["The learned potential PET-MAD, first guess at the structure, which DFT may not use (11 atoms): 12 s on 4 vCPUs (AMD EPYC).", "r²SCAN single point, 3 runs (11 atoms): from 19 s (42 k-points, spin-polarised) to 23 s (192 k-points, light settings) on 4 vCPUs (Intel Xeon), summing to 64 s.", "r²SCAN single point, 2 runs (11 atoms, 192 k-points, spin-polarised, light settings): 12 to 17 s each on 16 vCPUs (Intel Xeon).", "r²SCAN relaxation, 4 runs (11 atoms): from 8 s (72 k-points, 4 steps) to 29 s (192 k-points, 4 steps) on 16 vCPUs, summing to 81 s.", "r²SCAN single point with band energies (11 atoms, 189 k-points, bands at 274 k-points): 42 s on 16 vCPUs (Intel Xeon).", "Together these used 46 vCPU-minutes."]}}